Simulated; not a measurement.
{"formula": "In2S3", "space_group": "Fddd", "property": "orbital make-up of the electronic states", "method": {"name": "r²SCAN, with Löwdin's projections of the states", "program": "our DFT code", "known_error": "In our tests on 61 crystals, our DFT code and VASP agreed within 0.05 eV on a centre and 1 point on a share nine times in ten, but another choice of orbitals often changes a share by 10 to 60% of itself, and typically moves a centre by 0.1 eV, or by 0.3 for an early metal's d and 0.7 for a metal's p."}, "notes": ["Our DFT code projects the states on free atoms' orbitals, made orthogonal by Löwdin's method, and our own script averages over energy, so counts and shares are approximate.", "A shell's centre is the mean energy of the middle 80% of its filled states, over all its element's atoms, and its marks are the means around their 10% and 90% points. Its count includes its share of the bonds, so a formally empty shell has one too.", "Energies are from the valence-band top, and states are counted down to −17 eV. A shell may have gaps between its marks, so its centre is a mean and needn't be a level. Weight in a distant band can pull a mark far out, and the centre too.", "The shares of the highest filled and the lowest empty state are means over any states that are degenerate with them. Those within 0.3 eV can differ, since a flatter band nearby can outweigh that state.", "The rest of the states lies in shells that aren't named, such as most elements' outer s, or in no orbital, as between the atoms.", "These states are calculated without spin–orbit coupling, which would split In 5p.", "The remaining notes are on the crystal's structure and ground state.", "The gap in r²SCAN is typically 20 to 30% too narrow, by our tests."], "values": {"filled_shells": {"In 5s": {"electrons_per_atom": 0.9, "centre_eV": -5.56, "lower_mark_eV": -12.2, "upper_mark_eV": -3.2}, "In 5p": {"electrons_per_atom": 1.5, "centre_eV": null, "lower_mark_eV": null, "upper_mark_eV": -1.3}, "S 3p": {"electrons_per_atom": 4.6, "centre_eV": -1.93, "lower_mark_eV": -4.8, "upper_mark_eV": -0.3}}, "shares_within_0.3_eV_of_the_valence_band_top_percent": {"S 3p": 97, "In 5p": 1, "the rest": 2}, "shares_within_0.3_eV_of_the_conduction_band_bottom_percent": {"In 5s": 46, "S 3p": 38, "In 5p": 8, "the rest": 8}, "shares_of_the_highest_filled_state_percent": {"S 3p": 97, "In 5p": 2, "the rest": 2}, "shares_of_the_lowest_empty_state_percent": {"In 5s": 47, "S 3p": 41, "In 5p": 4, "the rest": 8}}, "structure": {"origin_choice": 2, "cell": {"a": 7.536, "b": 10.772, "c": 22.737}, "sites": [["In", "16g", 0.125, 0.125, 0.0464], ["In", "16g", 0.125, 0.125, 0.3747], ["S", "16e", 0.3744, 0.125, 0.125], ["S", "32h", 0.1191, 0.3634, 0.2052]], "relaxed_in": "r²SCAN", "starting_structure": "a calculated one from the Open Quantum Materials Database"}, "ground_state": {"method": "r²SCAN", "program": "our DFT code", "energy_above_hull_meV_per_atom": 34, "magnetic_order": "none"}, "notes_on_the_results": {"notes": ["Part of In 5p lies far down, among the s bands, which pull its lower mark down to −12.6 eV, and can pull its centre too, which comes out at −5.76 eV, so neither is given as a value.", "The remaining notes are on the crystal's structure and ground state.", "The crystal lies 34 meV per atom above another structure of this formula, a measured one (COD 4000813) in space group I4_1/amd."]}, "run_times": {"this_property": ["Our DFT code, r²SCAN single point with density of states (20 atoms, 5×5×5 k-mesh, 10×10×10 k-mesh for the density of states): 66 s on 16 vCPUs (AMD EPYC)."]}}